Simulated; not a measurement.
{"formula": "Ti6NbRh5", "space_group": "Immm", "property": "relaxed structure and formation energy", "method": {"name": "r²SCAN", "program": "dft", "known_error": "On alloys and other crystals with few anions or none in our tests, it missed measured formation enthalpies by 0.05 eV per atom and volumes by 1.5% on average. Its competing phases and elements may have used any of our builds. Put on one zero, their energies agreed within 0.13 meV per atom in nine of ten, but about one magnetic run in fifty ended in another state."}, "notes": ["A learned potential took the relaxation's first steps, and DFT finished it. No distortion of lower symmetry was looked for, except any that an order of spins or orbitals brings, so the crystal may be unstable against one.", "The hull is built from a list of measured and predicted phases of these elements, in the same method. Most of those were relaxed by a learned potential and then loosely by DFT, which in a few left the potential's cell as it was.", "In our tests the cohesive energies of 22 transition metals missed by 0.4 eV per atom on average, and a compound carries its elements' errors in proportion.", "The states at the Fermi level are averaged over about 0.1 eV.", "A label such as Ti1 counts that element's sites, in the structure's order.", "The formation energy is relative to ω-Ti (lower in r²SCAN than its usual form), bcc Nb and fcc Rh.", "Our list of phases has no other structure of this formula, so none was compared."], "values": {"formation_energy_eV_per_atom": -0.727, "energy_above_hull_meV_per_atom": 0, "cohesive_energy_eV_per_atom": 5.87, "band_gap_eV": 0.0, "states_at_fermi_level_per_eV_per_atom": 0.59, "unenhanced_sommerfeld_coefficient_mJ_per_K2_per_mol_of_atoms": 1.4, "density_g_per_cm3": 8.27, "volume_Å3_per_atom": 14.98, "magnetic_order": "none", "dimensions_of_bonding": 3, "is_polar": false, "nearest_neighbours_Å": {"Ti–Rh": 2.64, "Ti–Nb": 2.69}, "neighbours": {"Ti1": "6 Rh (2 at 2.68, 2 at 2.69 and 2 at 2.74 Å), 2 Nb at 2.69 Å and 6 Ti (4 at 3.07, 1 at 3.17 and 1 at 3.20 Å)", "Ti2": "7 Rh (1 at 2.64, 2 at 2.69 and 4 at 2.70 Å), 1 Nb at 2.69 Å and 6 Ti (4 at 3.07, 1 at 3.17 and 1 at 3.20 Å)", "Nb": "8 Ti at 2.69 Å and 6 Rh (4 at 3.12 and 2 at 3.18 Å)", "Rh1": "8 Ti (4 at 2.69 and 4 at 2.70 Å), 4 Rh at 3.06 Å and 2 Nb at 3.18 Å", "Rh2": "8 Ti (2 at 2.64, 4 at 2.69 and 2 at 2.74 Å), 2 Rh at 3.03 Å and 2 Nb at 3.12 Å", "Rh3": "8 Ti (2 at 2.68 and 6 at 2.70 Å) and 4 Rh (2 at 3.03 and 2 at 3.06 Å)"}, "lowest_mixture_of_other_formulas": [{"formula": "TiRh", "space_group": "Cmcm", "share_of_atoms": 0.625, "formation_energy_eV_per_atom": -0.814, "structure_is_by_analogy": true}, {"formula": "Ti2Rh", "space_group": "I4/mmm", "share_of_atoms": 0.281, "formation_energy_eV_per_atom": -0.667, "structure_is_from": "the Materials Project"}, {"formula": "Nb8Rh", "space_group": "I4/mmm", "share_of_atoms": 0.094, "formation_energy_eV_per_atom": -0.157, "structure_is_from": "OQMD"}], "energy_above_that_mixture_meV_per_atom": -16}, "structure": {"cell": {"a": 4.338, "b": 6.365, "c": 13.016}, "sites": [["Ti", "4g", 0, 0.249, 0], ["Ti", "8l", 0, 0.2513, 0.3333], ["Nb", "2b", 0, 0.5, 0.5], ["Rh", "2c", 0.5, 0.5, 0], ["Rh", "4i", 0, 0, 0.172], ["Rh", "4j", 0.5, 0, 0.3346]], "relaxed_in": "r²SCAN", "before_relaxation": {"source": "a calculated one from the Alexandria database", "space_group": "Immm", "cell": {"a": 4.38, "b": 6.374, "c": 13.102}, "sites": [["Ti", "4g", 0, 0.2488, 0], ["Ti", "8l", 0, 0.251, 0.3335], ["Nb", "2b", 0, 0.5, 0.5], ["Rh", "2c", 0.5, 0.5, 0], ["Rh", "4i", 0, 0, 0.1708], ["Rh", "4j", 0.5, 0, 0.3339]]}}, "notes_on_the_results": {"notes": ["The relaxed crystal is itself among the listed phases, one from Alexandria.", "No lower state came from starting with parallel or opposed spins."]}, "run_times": {"relaxation_and_ground_state": ["The learned potential PET-MAD, first guess at the structure, which DFT may not use (12 atoms): 13 s on 4 vCPUs (Intel Xeon).", "r²SCAN single point, 12 runs: from 7 s (12 atoms, 192 k-points, light settings) to 1.7 min (24 atoms, 120 k-points, spin-polarised, light settings) on 4 vCPUs, summing to 5.9 min.", "r²SCAN relaxation (12 atoms, 192 k-points, 7 steps): 43 s on 4 vCPUs (Intel Xeon 6975P-C).", "r²SCAN single point with band energies (12 atoms, 243 k-points, bands at 220 k-points): 49 s on 4 vCPUs (Intel Xeon 6975P-C).", "Together these used 31 vCPU-minutes."]}}